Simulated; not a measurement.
{"formula": "Y3MgRu", "space_group": "Fmmm", "property": "electric field gradients and quadrupole couplings", "method": {"name": "r²SCAN", "program": "dft", "known_error": "In our tests on 74 crystals, none a known magnet or with a U, 83 quadrupole couplings lay typically 10% from the measured ones, but small ones can be far off, and in four salts with nearly degenerate d orbitals Fe's Mössbauer splittings were mostly 1.6 to 3 times too large."}, "notes": ["The gradients are for atoms at rest. Vzz is the tensor's principal value of largest size. A coupling is the size of eQVzz/h, for the isotope's tabulated quadrupole moment Q (Stone, IAEA, INDC(NDS)-0833, 2021). A site's number counts its element's sites in the structure's order.", "The gradients are those of the magnetic state, whose order, uneven filling of the orbitals or slight distortion can give a site a gradient or an asymmetry that the structure's symmetry forbids. Where it makes a site's atoms differ, the largest is given. An NQR line leaves out the hyperfine field of that order, which would split it."], "caution": "Some of these results are doubtful; see the notes after them.", "structure": {"cell": {"a": 6.58, "b": 9.852, "c": 16.154}, "sites": [["Y", "8i", 0, 0, 0.2045], ["Y", "16m", 0, 0.1949, 0.3871], ["Mg", "8g", 0.2078, 0, 0], ["Ru", "8f", 0.25, 0.25, 0.25]], "relaxed_in": "r²SCAN", "starting_structure": "a calculated one from the Alexandria database"}, "values": {"sites": {"Y1": {"Vzz_1e21_V_per_m2": 6.45, "asymmetry": 0.55}, "Y2": {"Vzz_1e21_V_per_m2": 2.8, "asymmetry": 0.58}, "Mg": {"Vzz_1e21_V_per_m2": -0.45, "asymmetry": 0.31, "Vzz_axis": "along b", "isotope": "25Mg", "quadrupole_coupling_size_MHz": 2.17, "highest_NQR_line_MHz": 0.638}, "Ru": {"Vzz_1e21_V_per_m2": 11.0, "asymmetry": 0.8, "isotope": "101Ru", "quadrupole_coupling_size_MHz": 123, "highest_NQR_line_MHz": 33.6}}}, "ground_state": {"method": "r²SCAN", "program": "dft", "energy_above_hull_meV_per_atom": 30, "magnetic_order": "ferromagnetic", "kind_of_order_is_decided_in_this_method": false}, "notes_on_the_results": {"notes": ["At Y1, Y2 and Ru, a coarser mesh of k-points may change the gradient by up to a quarter, or by 0.04 × 10²¹ V/m² where it is small.", "The remaining notes are on the crystal's structure and ground state.", "DFT often gives a metal weak moments that the real one lacks, so this one's may not be real."]}, "run_times": {"this_property": ["r²SCAN single point with electric field gradients, 2 runs (10 atoms, spin-polarised): 76 s (720 k-points) and 2.5 min (1,500 k-points) on 16 vCPUs (AMD EPYC)."]}}